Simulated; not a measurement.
{"formula": "Sr2WMoO6", "space_group": "P2_1/c", "property": "altermagnetism and spin splitting", "method": {"name": "r²SCAN+U (U = 3 eV on W and 2.7 eV on Mo)", "program": "dft", "known_error": "Its classing of a given order agreed with a second analysis for all 137 antiferromagnets in our tests, and r²SCAN overstated the largest splitting by 40% in the one metal that we set against photoemission (Yang et al., arXiv:2405.12575)."}, "notes": ["The remaining notes are on the crystal's structure and ground state.", "The gap in r²SCAN+U may be too narrow, but a U on Mo or W can also open a gap in a crystal that is really a metal.", "The magnetic orders were compared without spin–orbit coupling, which is strong on W, and can change which is lowest.", "r²SCAN+U can choose the wrong magnetic order, or give one to a crystal that really has none."], "caution": "The crystal's structure or ground state is in some doubt; see the notes after the results.", "values": {"is_altermagnet": true, "largest_spin_moment_within_a_sphere_μB": 1.62, "wave_type": "d", "mean_splitting_in_the_top_1_eV_of_filled_states_eV": 0.008, "mean_splitting_in_the_bottom_1_eV_of_empty_states_eV": 0.011, "largest_splitting_in_those_filled_states_eV": 0.029, "is_clearly_below_other_sorts_of_order": true, "best_other_order_less_best_altermagnet_meV_per_magnetic_atom": 17}, "structure": {"cell": {"a": 5.724, "b": 5.74, "c": 9.771, "beta": 126}, "sites": [["Sr", "4e", 0.2574, 0.0242, 0.7499], ["W", "2a", 0, 0, 0], ["Mo", "2d", 0.5, 0, 0.5], ["O", "4e", 0.1783, 0.0083, 0.2381], ["O", "4e", 0.2489, 0.7277, 0.0332], ["O", "4e", 0.3041, 0.216, 0.0318]], "relaxed_in": "r²SCAN+U (U = 3 eV on W and 2.7 eV on Mo)", "starting_structure": "a calculated one from the Alexandria database"}, "ground_state": {"method": "r²SCAN+U", "program": "dft", "energy_above_hull_meV_per_atom": 0, "magnetic_order": "antiferromagnetic"}, "notes_on_the_results": {"notes": ["In the calculated order, spins are parallel out to 3.95 Å, and opposed in all of the Mo–W pairs at 4.05 Å and in all of the Mo–Mo pairs at 5.66 Å. The real crystal's pattern can be another.", "It is an altermagnet, of d-wave type. No translation or inversion takes one spin's atoms to the other's, but a twofold screw rotation does. So the two spins' bands are split, with a sign that changes across two surfaces through Γ. Of the orders that were searched, the best that isn't an altermagnet lies 17 meV per W or Mo atom higher. That compares the best order of each sort on the structure and k-points of the search's rougher runs, and so leaves out what each gains by relaxing. An order that alternates from cell to cell is no altermagnet. For each of the 7 distinct ways to double the cell, the one that is most like this order was also run, with no atom moved from this order's own relaxed structure. The lowest of those, which alternates across the (001) planes, lies 17 meV per W or Mo atom higher. The energy that is given for the best other order counts the lowest of the doubled cells too.", "The splittings leave out spin–orbit coupling, and are between each band and the same band of the other spin at its k-point. A mean splitting is over a mesh of 251 k-points that is skewed to keep off the planes where symmetry allows no splitting. The largest splitting found in the top 1 eV of the filled states is 0.029 eV, between −0.62 and −0.60 eV from the valence top, at a point near k = (0.26, 0.16, −0.21). Bands are paired in order of energy, which understates a splitting where they cross. Here k is in the reciprocal axes of the conventional cell. Spin–orbit coupling can quench or turn the moments of W, so the real order is unsure.", "The remaining notes are on the crystal's structure and ground state.", "The lowest calculated mixture of competing phases rests on the fitted energy of Mo, with which that metal's compounds are usually off by 0.1 eV for each of its atoms, and seldom by over 0.3. Alloys and other metal-rich compounds of Mo are left out in r²SCAN+U, and one of them might lower the mixture."]}, "run_times": {"this_property": ["r²SCAN+U single point with band energies (20 atoms, 150 k-points, bands at 125 k-points, spin-polarised): 36 s on 16 vCPUs (AMD EPYC).", "r²SCAN+U single point, 8 runs (spin-polarised): from 20 s (20 atoms, 96 k-points) to 97 s (40 atoms, 48 k-points) on 16 vCPUs (AMD EPYC), summing to 8.7 min.", "Together these used 2.5 vCPU-hours."]}}